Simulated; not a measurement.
{"material": "amorphous SiO₂/largely crystalline HfO₂ with an oxide layer of 50% Mg and 50% W", "family": "dipole layers between amorphous silica and largely crystalline hafnia", "design": {"dopant": "Mg", "codopant": "W", "share": 50}, "added_cations_1e14_per_cm2": {"Mg": 3.63, "W": 3.63}, "method": "Learned potentials made this structure. NEP89 quenched the two films, and PET-MAD relaxed them, and then, with every mass set to 25 u, melted the middle of the stack at 5000 K, held it at 3200 K for 4.5 ps, cooled it to 1400 K in 9 ps and then to 100 K, and relaxed it. r²SCAN at 500 eV (PAW, Γ point, dipole correction) then relaxed it for up to 12 steps, towards 0.12 eV/Å. Atoms tagged 0 stayed where the potentials put them, and those tagged 2 moved as one body. The undoped stacks' and crystalline oxides' values were calculated beforehand in the DFT code, with the same PAW files. A threshold shift is the vacuum step of a blank, which is the same stack with a layer of HfO₂, less this stack's.", "check_against_measurements": "This method missed its check: for six elements, differences between mean shifts were 0.32 V off, where 0.25 was allowed and predicting no change gives 0.44. That supports a large change's direction, and not its size. The other quantities are unchecked. No measured shift was compared for W.", "limits": "There is no silicon channel, gate metal or fixed charge, and the layer was put at the interface by hand. The potentials have no explicit long-range electrostatics. PET-MAD's energies favour large dipoles more than r²SCAN's do, so it probably exaggerates differences between layers. The slab's free faces can set its gap. The melt's height is fixed by an assumed volume for each oxide, which the added thickness mostly repeats.", "note": "This is one small glass. Its step scatters from glass to glass by 0.6 to 1.2 V, depending on the layer, so only the mean of many is a prediction. A state's shares are as the DFT code divides it among the atoms, and another division would give other shares.", "zero_of_the_shifts": "The blank only adds HfO₂ to HfO₂, which should shift nothing, yet its vacuum step lies 0.26 ± 0.05 V from that of the stack with no layer, for an unknown cause. So the zero of these shifts is unsure by about that much, and those from the blank were mostly more negative than the measured ones. This layer's mean shift is negative from the blank and positive from the stack with no layer, so the calculation doesn't show which way it moves a threshold.", "threshold_shift_of_all_cells_V": {"mean": -0.218, "standard_error": 0.084, "cells": 128, "mean_from_the_stack_with_no_layer": 0.047}, "r2SCAN": {"vacuum_step_hafnia_less_silica_eV": -1.993, "slab_gap_eV": 2.911, "highest_filled_state_shares": {"O": 0.94, "Si": 0.05, "Hf": 0.0, "W": 0.0, "Mg": 0.01}, "lowest_empty_state_shares": {"O": 0.38, "Si": 0.01, "Hf": 0.02, "W": 0.58, "Mg": 0.01}, "threshold_shift_V": 1.226, "largest_force_left_eV_per_angstrom": 0.106, "dopants": {"Mg": {"effective_coordination_number": 3.94, "oxygen_bond_angstrom": 2.045, "share_of_its_oxygens_on_Si": 0.38, "share_of_its_oxygens_on_Hf": 0.44}, "W": {"effective_coordination_number": 4.2, "oxygen_bond_angstrom": 1.823, "share_of_its_oxygens_on_Si": 0.21, "share_of_its_oxygens_on_Hf": 0.53}}, "Si_O_Si_bridges": 42, "oxygens_on_one_Si": 11, "O_O_bonds": 0}, "structure_from_the_learned_potentials": {"cell_angstrom": [10.5, 10.5, 30.0], "elements": "O Si Si O O Si Si O O Si O O O O O O Si Si O O O O O Si O O O O O Si O O Si Si Si O O O O O Si O Si O O Si O Si O O O O O O Si Si Si O Si O Si O O O O O Si Si Si O O O O O Hf O O O O O Hf O Hf O Hf O O O O Hf O O O O O Hf O Hf Hf O Hf O O Hf Hf O O O O Hf O O Hf O O Hf Hf O Hf Hf O Hf Hf O O O Hf O O O O Hf O Hf O O Hf Hf O O O O O O W W O O O W O O O O Mg O O O W Mg O Mg O O O Mg O O", "tags": "100010010110110111110011000011111010011100101100100110011100101100100111222212212121221211222221122221211212112212211212111111212112211222111111111111111111111111111111", "positions_angstrom": [[0.172, 4.059, 10.418], [0.858, 0.258, 6.863], [0.683, 7.931, 6.516], [0.767, 7.976, 8.146], [8.202, 2.681, 11.26], [5.648, 7.048, 6.77], [1.409, 3.101, 6.929], [4.657, 8.526, 12.168], [6.904, 7.275, 5.718], [2.864, 1.28, 11.939], [0.9, 6.517, 14.738], [8.52, 2.298, 8.391], [4.168, 0.677, 11.148], [6.526, 10.256, 11.995], [2.857, 6.079, 8.235], [10.297, 9.349, 10.344], [1.917, 6.117, 13.483], [5.698, 0.314, 10.712], [7.084, 7.634, 11.356], [2.333, 8.893, 10.425], [10.346, 3.455, 6.67], [1.143, 9.414, 5.982], [9.344, 3.704, 13.431], [8.4, 8.616, 14.535], [4.306, 6.373, 6.114], [8.108, 4.556, 7.17], [7.948, 8.412, 7.802], [8.141, 2.042, 5.918], [8.48, 7.371, 15.609], [7.571, 2.576, 9.752], [0.403, 8.28, 17.085], [1.896, 0.247, 12.767], [3.063, 3.437, 14.236], [8.178, 8.204, 6.182], [6.29, 8.671, 12.333], [1.36, 10.481, 8.386], [1.685, 6.778, 5.988], [1.829, 1.955, 10.891], [5.942, 9.575, 9.663], [2.321, 7.509, 12.721], [8.206, 0.493, 6.472], [6.148, 6.028, 7.918], [8.018, 3.663, 12.574], [6.993, 0.261, 7.566], [1.025, 5.185, 12.545], [3.291, 8.014, 11.427], [1.627, 2.932, 8.516], [8.802, 3.104, 6.995], [1.264, 6.378, 10.222], [5.395, 8.51, 7.5], [6.852, 3.969, 9.421], [6.942, 8.444, 13.795], [3.826, 6.705, 10.619], [9.749, 0.4, 6.986], [2.838, 5.842, 6.641], [1.585, 3.284, 10.06], [8.008, 6.345, 11.107], [3.046, 5.073, 13.968], [6.639, 9.308, 8.235], [1.596, 1.596, 6.296], [0.281, 5.513, 11.161], [2.412, 4.269, 6.356], [7.464, 5.079, 11.947], [6.36, 1.544, 9.942], [9.667, 7.594, 5.992], [8.064, 9.692, 5.477], [2.745, 5.85, 9.799], [0.899, 9.18, 9.237], [7.376, 5.182, 8.487], [8.214, 6.101, 9.507], [9.562, 6.484, 11.568], [2.836, 4.31, 10.279], [4.69, 6.509, 22.712], [4.36, 8.259, 24.523], [3.211, 10.009, 24.097], [7.169, 4.759, 24.477], [8.64, 4.81, 20.496], [9.613, 8.262, 24.52], [7.211, 10.013, 22.517], [5.704, 5.047, 16.952], [0.548, 1.26, 22.99], [3.237, 1.033, 17.273], [5.804, 4.759, 22.998], [0.807, 8.153, 20.799], [3.214, 3.009, 24.094], [1.916, 4.765, 24.473], [0.934, 3.066, 18.988], [7.217, 6.503, 22.515], [6.177, 3.04, 18.915], [7.282, 10.103, 20.424], [4.687, 3.009, 22.704], [4.686, 10.012, 22.712], [9.939, 6.513, 22.707], [1.915, 1.26, 24.463], [9.612, 4.765, 24.523], [10.211, 1.44, 19.079], [3.409, 8.279, 20.741], [8.467, 6.51, 24.1], [5.802, 1.262, 23.002], [9.61, 1.255, 24.518], [8.466, 3.01, 24.105], [6.064, 8.25, 20.858], [1.962, 3.013, 22.511], [2.427, 2.929, 20.353], [4.904, 4.691, 19.087], [7.218, 3.01, 22.519], [0.873, 1.268, 20.83], [9.938, 3.014, 22.715], [5.86, 9.981, 18.911], [7.338, 6.41, 16.983], [9.932, 10.01, 22.702], [7.171, 8.259, 24.469], [10.14, 4.687, 19.098], [1.962, 10.007, 22.51], [1.966, 6.509, 22.51], [7.479, 2.949, 20.343], [7.506, 6.506, 20.44], [4.356, 1.264, 24.523], [4.752, 8.175, 19.218], [3.214, 6.508, 24.098], [3.006, 9.235, 18.438], [2.233, 9.968, 20.449], [2.305, 6.408, 20.444], [6.153, 0.946, 16.876], [3.741, 6.451, 18.96], [0.695, 9.994, 19.017], [0.553, 4.764, 22.996], [0.492, 0.992, 17.13], [1.919, 8.262, 24.467], [3.407, 4.718, 20.731], [8.797, 6.488, 18.476], [8.466, 10.009, 24.099], [7.168, 1.264, 24.478], [10.15, 8.184, 19.128], [8.589, 8.311, 20.398], [4.359, 4.755, 24.518], [0.552, 8.263, 22.992], [5.8, 8.261, 22.998], [8.946, 3.027, 18.737], [0.813, 4.867, 20.806], [6.111, 4.827, 20.817], [6.179, 1.263, 20.914], [7.866, 4.68, 15.859], [3.377, 1.062, 20.183], [1.006, 6.614, 16.602], [7.054, 9.978, 17.118], [8.44, 10.0, 18.361], [5.774, 5.792, 14.351], [0.898, 6.486, 18.807], [6.062, 4.324, 15.131], [6.246, 8.334, 16.94], [0.078, 5.006, 16.879], [8.056, 9.916, 15.597], [9.648, 8.997, 13.64], [1.453, 0.983, 14.52], [2.689, 6.523, 16.685], [1.703, 2.872, 14.871], [6.82, 3.327, 13.714], [1.965, 10.357, 17.229], [4.784, 1.518, 18.636], [2.024, 9.876, 15.538], [0.422, 9.328, 12.179], [4.453, 3.362, 15.154], [3.401, 2.459, 12.955], [3.639, 3.228, 18.751], [9.748, 4.263, 15.174], [8.653, 1.136, 20.398], [6.26, 6.629, 18.861]]}, "structure_after_r2SCAN": {"cell_angstrom": [10.5, 10.5, 30.0], "elements": "O Si Si O O Si Si O O Si O O O O O O Si Si O O O O O Si O O O O O Si O O Si Si Si O O O O O Si O Si O O Si O Si O O O O O O Si Si Si O Si O Si O O O O O Si Si Si O O O O O Hf O O O O O Hf O Hf O Hf O O O O Hf O O O O O Hf O Hf Hf O Hf O O Hf Hf O O O O Hf O O Hf O O Hf Hf O Hf Hf O Hf Hf O O O Hf O O O O Hf O Hf O O Hf Hf O O O O O O W W O O O W O O O O Mg O O O W Mg O Mg O O O Mg O O", "tags": "100010010110110111110011000011111010011100101100100110011100101100100111222212212121221211222221122221211212112212211212111111212112211222111111111111111111111111111111", "positions_angstrom": [[0.328, 4.067, 10.454], [0.858, 0.258, 6.863], [0.683, 7.931, 6.516], [0.767, 7.976, 8.146], [8.345, 2.663, 11.2], [5.648, 7.048, 6.77], [1.409, 3.101, 6.929], [4.902, 8.49, 12.181], [6.904, 7.275, 5.718], [3.057, 1.338, 11.98], [1.229, 6.408, 14.711], [8.52, 2.298, 8.391], [4.299, 0.615, 11.209], [6.719, 10.245, 11.975], [2.857, 6.079, 8.235], [10.362, 9.368, 10.381], [2.236, 6.09, 13.427], [5.816, 0.293, 10.738], [7.254, 7.611, 11.288], [2.429, 8.948, 10.588], [10.346, 3.455, 6.67], [1.143, 9.414, 5.982], [9.641, 3.739, 13.272], [8.794, 8.624, 14.381], [4.306, 6.373, 6.114], [8.108, 4.556, 7.17], [7.948, 8.412, 7.802], [8.141, 2.042, 5.918], [8.933, 7.411, 15.48], [7.609, 2.588, 9.747], [1.07, 8.266, 16.946], [2.069, 0.389, 12.858], [3.419, 3.466, 14.198], [8.178, 8.204, 6.182], [6.534, 8.654, 12.3], [1.36, 10.481, 8.386], [1.685, 6.778, 5.988], [2.046, 1.992, 10.896], [5.992, 9.556, 9.682], [2.621, 7.496, 12.749], [8.206, 0.493, 6.472], [6.148, 6.028, 7.918], [8.267, 3.651, 12.505], [6.993, 0.261, 7.566], [1.265, 5.186, 12.548], [3.51, 8.04, 11.437], [1.627, 2.932, 8.516], [8.802, 3.104, 6.995], [1.408, 6.422, 10.286], [5.395, 8.51, 7.5], [6.852, 3.969, 9.421], [7.311, 8.422, 13.704], [3.983, 6.767, 10.537], [9.749, 0.4, 6.986], [2.838, 5.842, 6.641], [1.727, 3.298, 10.052], [8.16, 6.308, 11.07], [3.404, 5.078, 13.849], [6.639, 9.308, 8.235], [1.596, 1.596, 6.296], [0.447, 5.508, 11.201], [2.412, 4.269, 6.356], [7.621, 5.043, 11.914], [6.418, 1.547, 9.973], [9.667, 7.594, 5.992], [8.064, 9.692, 5.477], [2.862, 5.885, 9.799], [0.899, 9.18, 9.237], [7.376, 5.182, 8.487], [8.305, 6.055, 9.469], [9.697, 6.437, 11.568], [2.975, 4.335, 10.237], [5.436, 6.482, 22.54], [5.106, 8.231, 24.351], [3.958, 9.982, 23.925], [7.915, 4.732, 24.305], [9.343, 4.79, 20.329], [10.359, 8.234, 24.348], [7.958, 9.985, 22.345], [6.213, 5.056, 16.87], [1.294, 1.232, 22.818], [3.797, 0.992, 17.155], [6.55, 4.731, 22.826], [1.52, 8.123, 20.625], [3.96, 2.981, 23.922], [2.663, 4.737, 24.301], [1.593, 3.008, 18.767], [7.964, 6.476, 22.343], [6.828, 3.027, 18.762], [7.958, 10.086, 20.249], [5.434, 2.982, 22.532], [5.432, 9.984, 22.54], [10.685, 6.485, 22.535], [2.661, 1.232, 24.291], [10.358, 4.737, 24.351], [10.872, 1.401, 18.865], [4.117, 8.268, 20.573], [9.214, 6.482, 23.928], [6.549, 1.234, 22.83], [10.356, 1.228, 24.346], [9.212, 2.983, 23.933], [6.778, 8.216, 20.681], [2.708, 2.986, 22.339], [3.074, 2.922, 20.169], [5.554, 4.671, 18.956], [7.964, 2.982, 22.347], [1.562, 1.249, 20.646], [10.684, 2.986, 22.543], [6.458, 9.999, 18.807], [7.925, 6.386, 16.852], [10.678, 9.982, 22.53], [7.917, 8.231, 24.297], [10.802, 4.626, 18.923], [2.708, 9.979, 22.338], [2.713, 6.481, 22.338], [8.155, 2.926, 20.167], [8.203, 6.486, 20.271], [5.103, 1.236, 24.351], [5.446, 8.139, 19.03], [3.96, 6.481, 23.926], [3.65, 9.157, 18.264], [2.939, 9.955, 20.27], [3.004, 6.391, 20.27], [6.668, 0.964, 16.769], [4.382, 6.438, 18.777], [1.358, 9.98, 18.849], [1.299, 4.736, 22.824], [1.074, 0.851, 16.841], [2.665, 8.234, 24.295], [4.111, 4.7, 20.575], [9.433, 6.508, 18.325], [9.212, 9.981, 23.927], [7.914, 1.236, 24.306], [10.817, 8.173, 18.99], [9.292, 8.313, 20.252], [5.105, 4.728, 24.346], [1.298, 8.235, 22.82], [6.546, 8.233, 22.826], [9.598, 2.99, 18.567], [1.547, 4.792, 20.617], [6.828, 4.795, 20.667], [6.899, 1.253, 20.759], [8.33, 4.733, 15.695], [4.06, 1.055, 20.023], [1.591, 6.55, 16.538], [7.559, 9.983, 16.985], [8.998, 9.986, 18.161], [6.129, 5.76, 14.234], [1.543, 6.448, 18.648], [6.445, 4.331, 15.066], [6.736, 8.324, 16.9], [0.603, 4.963, 16.784], [8.457, 9.938, 15.412], [10.05, 8.998, 13.518], [1.672, 1.044, 14.673], [3.272, 6.402, 16.459], [2.038, 2.959, 14.841], [7.156, 3.256, 13.704], [2.603, 10.238, 17.044], [5.398, 1.533, 18.434], [2.72, 9.82, 15.357], [0.79, 9.447, 12.088], [4.808, 3.412, 15.123], [3.727, 2.511, 12.91], [4.274, 3.224, 18.574], [10.25, 4.428, 14.926], [9.353, 1.093, 20.199], [6.908, 6.568, 18.74]]}, "run_times": ["melt and quench of 2 cells with the learned potential PET-MAD, 64 runs (168 atoms): 2,163 to 6,279 s each on 4 vCPUs (AMD EPYC, Intel Xeon).", "r²SCAN relaxation, 128 runs (168 atoms): 108 to 1,215 s each on 16 vCPUs (AMD EPYC, Intel Xeon).", "HSE06 single point, 4 runs (168 atoms): 489 to 774 s each on 16 vCPUs (AMD EPYC)."]}